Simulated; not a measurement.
{"formula": "Ag2MgAsSe4", "space_group": "I-4", "property": "relaxed structure and formation energy", "method": {"name": "r²SCAN+rVV10", "program": "dft"}, "notes": ["A learned potential took the relaxation's first steps, and DFT finished it. No distortion of lower symmetry was looked for, except any that an order of spins or orbitals brings, so the crystal may be unstable against one.", "The hull is built from a list of measured and predicted phases of these elements, in the same method. Most of those were relaxed by a learned potential and then loosely by DFT, which in a few left the potential's cell as it was.", "In our tests the cohesive energies of 22 transition metals missed by 0.4 eV per atom on average, and a compound carries its elements' errors in proportion.", "The states at the Fermi level are averaged over about 0.1 eV.", "A label such as Ag1 counts that element's sites, in the structure's order.", "The formation energy is relative to fcc Ag, hcp Mg, grey As and trigonal Se.", "Our list of phases has no other structure of this formula, so none was compared.", "This is the lowest state found from two collinear starts."], "caution": "Some of these results are doubtful; see the notes after them.", "structure": {"cell": {"a": 6.063, "c": 11.404}, "sites": [["Ag", "2a", 0, 0, 0], ["Ag", "2c", 0, 0.5, 0.25], ["Mg", "2b", 0, 0, 0.5], ["As", "2d", 0, 0.5, 0.75], ["Se", "8g", 0.2359, 0.2573, 0.6278]], "relaxed_in": "r²SCAN+rVV10", "before_relaxation": {"source": "a calculated one from the Alexandria database", "space_group": "I-4", "cell": {"a": 6.123, "c": 11.701}, "sites": [["Ag", "2a", 0, 0, 0], ["Ag", "2c", 0, 0.5, 0.25], ["Mg", "2b", 0, 0, 0.5], ["As", "2d", 0, 0.5, 0.75], ["Se", "8g", 0.2362, 0.2572, 0.6274]]}}, "values": {"formation_energy_eV_per_atom": -0.337, "energy_above_hull_meV_per_atom": 130, "cohesive_energy_eV_per_atom": 3.09, "band_gap_eV": 0.0, "states_at_fermi_level_per_eV_per_atom": 0.55, "unenhanced_sommerfeld_coefficient_mJ_per_K2_per_mol_of_atoms": 1.29, "density_g_per_cm3": 5.0, "volume_Å3_per_atom": 26.2, "magnetic_order": "none", "dimensions_of_bonding": 3, "is_polar": false, "nearest_neighbours_Å": {"As–Se": 2.48, "Mg–Se": 2.57, "Ag–Se": 2.62}, "neighbours": {"Ag1": "4 Se at 2.62 Å [AgSe₄ tetrahedron]", "Ag2": "4 Se at 2.63 Å [AgSe₄ tetrahedron, angles 106 to 116°]", "Mg": "4 Se at 2.57 Å [MgSe₄ tetrahedron]", "As": "4 Se at 2.48 Å [AsSe₄ tetrahedron]", "Se": "1 As at 2.48 Å, 1 Mg at 2.57 Å and 2 Ag at 2.62 and 2.63 Å"}, "lowest_mixture_of_other_formulas": [{"formula": "Ag3AsSe3", "space_group": "Pnma", "share_of_atoms": 0.438, "formation_energy_eV_per_atom": -0.136}, {"formula": "AgAsSe2", "space_group": "R-3", "share_of_atoms": 0.25, "formation_energy_eV_per_atom": -0.141, "structure_is_by_analogy": true}, {"formula": "MgSe2", "space_group": "Pa-3", "share_of_atoms": 0.188, "formation_energy_eV_per_atom": -1.004, "structure_is_from": "the Materials Project"}, {"formula": "MgSe", "space_group": "Fm-3m", "share_of_atoms": 0.125, "formation_energy_eV_per_atom": -1.473, "structure_is_from": "the Materials Project"}], "energy_above_that_mixture_meV_per_atom": 130}, "notes_on_the_results": {"notes": ["In a separate calculation of its elastic constants at 0 K, a strain lowered the structure's energy, so it came out mechanically unstable. These values are for it undistorted.", "Through its 4 Se, each Ag shares corners with 4 Ag (Ag–Se–Ag 105°), 4 Mg and 4 As. Through its 4 Se, Mg shares corners with 8 Ag and 4 As. Through its 4 Se, As shares corners with 8 Ag and 4 Mg."], "on_the_method": {"known_error": "On compounds with a large volume per atom in our tests, it missed measured formation enthalpies by 0.06 eV per atom and volumes by 1.7% on average. Its competing phases and elements may have used any of our builds. Put on one zero, their energies agreed within 0.13 meV per atom in nine of ten, but about one magnetic run in fifty ended in another state."}}, "run_times": {"relaxation_and_ground_state": ["The learned potential PET-MAD, first guess at the structure, which DFT may not use (8 atoms): 10 s on 4 vCPUs (Intel Xeon).", "r²SCAN+rVV10 single point, 4 runs (8 atoms): from 13 s (4×4×4 k-mesh, spin-polarised) to 20 s (144 k-points, spin-polarised, light settings) on 4 vCPUs (AMD EPYC), summing to 66 s.", "r²SCAN+rVV10 single point, 3 runs (8 atoms, 432 k-points): from 11 s to 28 s (spin-polarised) on 16 vCPUs (AMD EPYC), summing to 63 s.", "r²SCAN+rVV10 relaxation, 2 runs (8 atoms, 200 k-points, spin-polarised, 5 steps): 22 to 28 s each on 16 vCPUs (AMD EPYC).", "r²SCAN+rVV10 single point with band energies (8 atoms, 245 k-points, bands at 162 k-points): 14 s on 16 vCPUs (AMD EPYC).", "Together these used 39 vCPU-minutes."]}}